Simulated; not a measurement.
{"formula": "Hf3Zr5N8", "space_group": "R-3m", "property": "relaxed structure and formation energy", "method": {"name": "r²SCAN", "program": "dft", "known_error": "On compounds other than oxides and halides in our tests, it missed measured formation enthalpies by 0.06 eV per atom and volumes by 1.6% on average. Its competing phases and elements may have used any of our builds. Put on one zero, their energies agreed within 0.13 meV per atom in nine of ten, but about one magnetic run in fifty ended in another state."}, "notes": ["A learned potential took the relaxation's first steps, and DFT finished it. No distortion of lower symmetry was looked for, except any that an order of spins or orbitals brings, so the crystal may be unstable against one.", "The values with spin–orbit coupling rest on a further run, with no atom moved. All the others leave it out.", "The hull is built from a list of measured and predicted phases of these elements, in the same method. Most of those were relaxed by a learned potential and then loosely by DFT, which in a few left the potential's cell as it was.", "In our tests the cohesive energies of 22 transition metals missed by 0.4 eV per atom on average, and a compound carries its elements' errors in proportion.", "The states at the Fermi level are averaged over about 0.1 eV.", "A label such as Zr1 counts that element's sites, in the structure's order.", "The formation energy is relative to hcp Hf, ω-Zr (lower in r²SCAN than its usual form) and N₂ molecules.", "Our list of phases has no other structure of this formula, so none was compared."], "structure": {"cell": {"a": 6.449, "c": 15.844}, "sites": [["Hf", "9d", 0.5, 0, 0.5], ["Zr", "3a", 0, 0, 0], ["Zr", "3b", 0, 0, 0.5], ["Zr", "9e", 0.5, 0, 0], ["N", "6c", 0, 0, 0.2462], ["N", "18h", 0.1641, 0.8359, 0.0859]], "relaxed_in": "r²SCAN", "before_relaxation": {"source": "a calculated one from the Alexandria database", "space_group": "R-3m", "cell": {"a": 6.474, "c": 15.984}, "sites": [["Hf", "9d", 0.5, 0, 0.5], ["Zr", "3a", 0, 0, 0], ["Zr", "3b", 0, 0, 0.5], ["Zr", "9e", 0.5, 0, 0], ["N", "6c", 0, 0, 0.2448], ["N", "18h", 0.1633, 0.8367, 0.087]]}}, "values": {"formation_energy_eV_per_atom": -1.924, "energy_above_hull_meV_per_atom": 41, "cohesive_energy_eV_per_atom": 7.29, "band_gap_eV": 0.0, "states_at_fermi_level_per_eV_per_atom": 0.3, "unenhanced_sommerfeld_coefficient_mJ_per_K2_per_mol_of_atoms": 0.71, "density_g_per_cm3": 9.63, "volume_Å3_per_atom": 11.89, "magnetic_order": "none", "formation_energy_with_spin_orbit_eV_per_atom": -1.922, "band_gap_with_spin_orbit_eV": 0.0, "states_at_fermi_level_with_spin_orbit_per_eV_per_atom": 0.3, "dimensions_of_bonding": 3, "is_polar": false, "nearest_neighbours_Å": {"Hf–N": 2.25, "Zr–N": 2.28}, "neighbours": {"Hf": "6 N at 2.25 Å, 4 Hf at 3.22 Å and 8 Zr (2 at 3.22 and 6 at 3.23 Å) [HfN₆ octahedron]", "Zr1": "6 N at 2.28 Å, 6 Zr at 3.22 Å and 6 Hf at 3.23 Å [ZrN₆ octahedron]", "Zr2": "6 N at 2.28 Å, 6 Hf at 3.22 Å and 6 Zr at 3.23 Å [ZrN₆ octahedron]", "Zr3": "6 N at 2.32 Å, 8 Zr (6 at 3.22 and 2 at 3.23 Å) and 4 Hf at 3.23 Å [ZrN₆ octahedron]", "N1": "3 Hf at 2.25 Å and 3 Zr at 2.32 Å", "N2": "2 Hf at 2.25 Å and 4 Zr (2 at 2.28 and 2 at 2.32 Å)"}, "lowest_mixture_of_other_formulas": [{"formula": "HfZrN2", "space_group": "P6_3/mmc", "share_of_atoms": 0.75, "formation_energy_eV_per_atom": -1.97, "structure_is_from": "Alexandria"}, {"formula": "ZrN", "space_group": "P6_3/mmc", "share_of_atoms": 0.25, "formation_energy_eV_per_atom": -1.953, "structure_is_from": "our own calculations"}], "energy_above_that_mixture_meV_per_atom": 41}, "notes_on_the_results": {"notes": ["Through its 6 N, Hf shares edges with 4 Hf and 8 Zr, and corners with 6 Zr. Through their 6 N, Zr1 and Zr2 each share edges with 6 Hf and 6 Zr, and corners with 6 Zr (Zr–N–Zr 178°). Through its 6 N, Zr3 shares edges with 4 Hf and 8 Zr, and corners with 6 Hf.", "The ZrN in the mixture lies 16 meV per atom below a measured form, which is in space group Fm-3m (COD 1538058).", "No lower state came from starting with parallel spins."]}, "run_times": {"relaxation_and_ground_state": ["The learned potential PET-MAD, first guess at the structure, which DFT may not use (16 atoms): 13 s on 4 vCPUs (AMD EPYC).", "r²SCAN single point, 3 runs (16 atoms): from 12 s (4×4×4 k-mesh, spin-polarised) to 33 s (6×6×6 k-mesh, spin-polarised, light settings) on 4 vCPUs, summing to 60 s.", "r²SCAN single point, 2 runs (16 atoms): 6 s (8×8×8 k-mesh) and 13 s (6×6×6 k-mesh, spin-polarised, light settings) on 16 vCPUs.", "r²SCAN relaxation (16 atoms, 6×6×6 k-mesh, 5 steps): 25 s on 4 vCPUs (Intel Xeon 6975P-C).", "r²SCAN relaxation (16 atoms, 8×8×8 k-mesh, 4 steps): 14 s on 16 vCPUs (Intel Xeon).", "r²SCAN single point with band energies (16 atoms, 6×6×6 k-mesh, bands at 116 k-points): 18 s on 4 vCPUs (AMD EPYC 9R45).", "r²SCAN single point with density of states (16 atoms, 98 k-points, 784-point k-mesh for the density of states): 19 s on 4 vCPUs (AMD EPYC).", "r²SCAN+SOC single point with density of states (16 atoms, 98 k-points, 784-point k-mesh for the density of states): 68 s on 4 vCPUs (AMD EPYC).", "Together these used 22 vCPU-minutes."]}}